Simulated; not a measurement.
{"formula": "MgZr2C", "space_group": "P6_3/mmc", "property": "optical response and colour of a metal", "method": {"name": "r²SCAN", "program": "dft", "known_error": "In our tests on 21 metals, its reflectance near 633 nm missed the measured one by 4 percentage points in the median, but by 19 to 28 in copper, TiN and AuAl₂, and in an earlier test by 38 in VN."}, "notes": ["The spectrum is that of independent particles, without local fields or spin–orbit coupling. The free electrons' damping isn't calculated, but taken as 0.1 eV. The transitions between bands are smeared by 0.1 eV, and their lifetimes, which would smooth peaks and dips, are left out.", "A reflectance is a flat surface's at normal incidence, and the colour is that of its mirror reflection in daylight. They and ε are means over polarisations. The film is free-standing and has that mean ε, and the sunlight is AM1.5G. The sphere is far smaller than the wavelength, and a value for a range is a mean over photon energy. The dip is the lowest clear local minimum from 390 to 750 nm, and its place is only rough.", "These are the figures of the magnetic order that is given, and can change much with that order. The plasma energy and colour can be far off if the moments are false.", "The lowest plasmon is taken as the first energy at which ε₁ rises through zero with an ε₂ under 2, or under 5 if that zero is sharp. The strongest peak of energy loss can lie far higher."], "caution": "The crystal's structure or ground state is in some doubt; see the notes after the results.", "structure": {"cell": {"a": 3.331, "c": 15.937}, "sites": [["Mg", "2c", "1/3", "2/3", 0.25], ["Zr", "4f", "1/3", "2/3", 0.5782], ["C", "2a", 0, 0, 0]], "relaxed_in": "r²SCAN", "starting_structure": "a calculated one, made by putting other elements into a structure from the Materials Project or the Crystallography Open Database and relaxing it with the learned potential PET-OMat"}, "values": {"unscreened_plasma_energy_of_free_electrons_eV": 3.62, "least_unscreened_plasma_energy_over_polarisations_eV": 2.46, "polarisation_of_plasmon_and_onset": "across c", "lowest_plasmon_eV": 6.12, "interband_onset_eV": null, "reflectance_percent": {"450 nm": 40, "550 nm": 36, "633 nm": 47, "650 nm": 50}, "permittivity_at_633_nm": {"ε1": -2.5, "ε2": 10}, "dip_in_reflectance": {"wavelength_nm": 520, "reflectance_percent": 34}, "interband_ε2": {"0.5 eV": 31, "0.75 eV": 20, "1 eV": 23, "1.25 eV": 25, "1.5 eV": 16, "2 eV": 9.3, "3 eV": 10, "5 eV": 9.0}, "plasmonic_quality_−ε1/ε2_at_633_nm": 0.25, "colour_CIELAB": {"L*": 68, "a*": 10, "b*": -1, "C*": 10}, "sunlight_absorbed_by_an_opaque_piece_percent": 48, "daylight_through_a_10_nm_film_percent": 45, "width_of_hyperbolic_range_eV": 0.0, "absorption_of_a_small_sphere_in_water_um2_per_um3": {"400 to 700 nm": 21, "700 to 1350 nm": 6.7}, "mean_interband_ε2_from_800_to_2500_nm": 22}, "ground_state": {"method": "r²SCAN", "program": "dft", "energy_above_hull_meV_per_atom": 29, "magnetic_order": "ferromagnetic", "kind_of_order_is_decided_in_this_method": false}, "notes_on_the_results": {"notes": ["The free electrons' plasma energy is 3.62 eV (4.1 across c and 2.5 along c). The plasmon is given for light polarised across c, where the crystal conducts best. That polarisation's ε₁ first rises through zero at 2.06 eV, but with an ε₂ of 8.2 that is too damped to count as a plasmon. The lowest zero that is sharp, or has little loss, is the plasmon at 6.12 eV. By axis, the lowest plasmons are: 6.12 eV (a zero at 2.06 eV is too damped) across c and none under 8 eV (a zero at 0.66 eV is too damped) along c.", "Up to 8 eV, the mean ε₂ of the transitions between bands has local peaks of 11 at 2.8 eV and 7.5 at 7.0 eV. For light polarised across c, the ε₂ of the transitions between bands is already over 1 at 0.3 eV, the lowest energy that is looked at, so no onset is given. A clear window, in which it stays under 1 just above the plasmon, is looked for only where the plasmon lies under 5 eV.", "At 633 nm, by axis, ε is −1.4 + 8.0i across c and −4.8 + 14i along c. Depending on the polarisation, it reflects 43% across c and 56% along c, a contrast of 13 points.", "Between 0.5 and 5 eV, a small sphere of it in water absorbs with its most prominent peak at 2.20 eV, where its cross-section for each volume is 22 μm² per μm³ and ε is 0.77 + 8.1i. By 5 eV that cross-section has risen further, to 55. The sphere's plasmon needs ε₁ near −3.5 and a small ε₂.", "From 4.34 eV to 5.43 eV, ε₁ is negative for one polarisation and positive for another, and that is the widest of several such stretches. But to count as hyperbolic it has to be larger in size than ε₂ in both, and no such range is 0.05 eV wide. Within that stretch it comes nearest at 4.92 eV, where ε is −1.7 + 8.9i across c and 2.3 + 11i along c.", "The remaining notes are on the crystal's structure and ground state.", "The crystal lies 29 meV per atom above another structure of this formula, one from Alexandria in space group R-3m.", "The magnetic order is undecided, since a rougher run with opposed spins, which are slight within the atomic spheres, ended near or below parallel spins and wasn't followed up. DFT often gives a metal weak moments that the real one lacks, so this one's may not be real."]}, "run_times": {"this_property": ["r²SCAN single point with independent-particle optics (8 atoms, 900 k-points, 65 empty bands, spin-polarised): 20 min on 4 vCPUs (AMD EPYC)."]}}